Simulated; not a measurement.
{"formula": "Y4SiTeS2", "space_group": "P2/m", "property": "band gap", "method": {"name": "HSE06, without phonons or spin–orbit coupling, but for the values that name the coupling", "program": "dft", "known_error": "In our tests HSE06 closed several narrow gaps, of up to 0.3 eV, and an optical one of 0.75 eV. A zero can also be false where the real crystal has a lower symmetry."}, "notes": ["The calculation keeps the crystal's symmetry, so it could miss a gap that needs orbitals or charges to order, or atoms to pair."], "values": {"band_gap_eV": 0.0, "band_gap_with_spin_orbit_eV": 0.0}, "structure": {"cell": {"a": 7.025, "b": 4.073, "c": 7.189, "beta": 109.29}, "sites": [["Y", "2m", 0.2684, 0, 0.7791], ["Y", "2n", 0.2537, 0.5, 0.2339], ["Si", "1a", 0, 0, 0], ["Te", "1f", 0, 0.5, 0.5], ["S", "1e", 0.5, 0.5, 0], ["S", "1g", 0.5, 0, 0.5]], "relaxed_in": "r²SCAN", "starting_structure": "a calculated one from the Alexandria database"}, "ground_state": {"method": "r²SCAN", "program": "dft", "energy_above_hull_meV_per_atom": 62, "band_gap_eV": 0.0, "band_gap_with_spin_orbit_eV": 0.0, "magnetic_order": "none"}, "notes_on_the_results": {"notes": ["When HSE06 is made self-consistent with spin–orbit coupling, there is still no gap."]}, "run_times": {"this_property": ["HSE06 single point with band energies (8 atoms, 80 k-points, bands at 7 k-points): 20 s on 16 vCPUs (AMD EPYC).", "r²SCAN+SOC single point with band energies (8 atoms, 128 k-points, with a search for the band edges over many further k-points): 19 s on 16 vCPUs (AMD EPYC).", "HSE06+SOC single point with band energies (8 atoms, 80 k-points, bands at 3 k-points): 1.9 min on 16 vCPUs (AMD EPYC).", "Together these used 41 vCPU-minutes."]}}